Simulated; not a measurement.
{"formula": "ScMg2Zr", "space_group": "P4/mmm", "property": "magnetic ground state among collinear orders", "method": {"name": "r²SCAN", "program": "dft", "known_error": "On metals with no moment on V to Ni or in an f shell in our tests, it told rightly whether a magnet has a net moment or is an antiferromagnet in 4 of 7, gave moments to 7 of 18 that have no magnetic order, and made weak magnets' moments several times too large. Its competing phases and elements may have used any of our builds. Put on one zero, their energies agreed within 0.13 meV per atom in nine of ten, but about one magnetic run in fifty ended in another state."}, "notes": ["The moments are spins alone, and a site's is that within a sphere whose radius is about 0.4 of its atom's shortest bond."], "caution": "Some of these results are doubtful; see the notes after them.", "structure": {"cell": {"a": 3.483, "c": 7.422}, "sites": [["Sc", "1a", 0, 0, 0], ["Mg", "2h", 0.5, 0.5, 0.2505], ["Zr", "1b", 0, 0, 0.5]], "relaxed_in": "r²SCAN", "starting_structure": "a calculated one from the Alexandria database"}, "values": {"magnetic_order": "ferromagnetic", "kind_of_order_is_decided_in_this_method": false, "net_moment_μB_per_formula_unit": 0.23, "magnetisation_T": 0.03, "site_moments_μB": {"Sc": -0.08, "Zr": 0.23}, "spin_polarisation_at_fermi_level_percent": -21, "list_of_orders": [{"order": "parallel spins", "energy_meV_per_magnetic_atom": 0}, {"order": "no moments", "energy_meV_per_magnetic_atom": 7.7}]}, "ground_state": {"method": "r²SCAN", "program": "dft", "energy_above_hull_meV_per_atom": 84}, "notes_on_the_results": {"notes": ["By their coarse meshes of k-points, the list's energies can be several meV off.", "The polarisation is averaged over about 0.1 eV, and is negative since it favours the minority spin.", "The crystal lies 84 meV per atom above another structure of this formula, one from Alexandria in space group P4mm.", "The magnetic order is undecided, since the lowest states are too close to rank with confidence. The values are for one of them. DFT often gives a metal weak moments that the real one lacks, so this one's may not be real.", "This is the lowest state found from eight collinear starts. The list's distances and energies, per Zr, are from rougher runs with fewer k-points, on the structure relaxed from parallel spins. With the two compared states relaxed and with the full k-points, the best other state lies 3.5 meV per Zr higher."]}}